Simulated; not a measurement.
{"formula": "Hf2Mn", "space_group": "C2/m", "property": "magnetic ordering temperature, exchange couplings and magnons", "method": {"name": "r²SCAN linear response, with a classical Monte Carlo", "program": "The DFT code and UppASD 6.0.2"}, "notes": ["These values belong to the calculated collinear order, which may well not be the real one, and another order would have others.", "The spins are turned slightly, with all the electrons free to relax, and the energy is mapped on E = −Σ J e·e over pairs of unit vectors, so a positive J favours parallel spins.", "The Curie–Weiss temperature is much rougher than an ordering temperature, and can have the wrong sign where couplings compete.", "A coupling's neighbours are the number of such pairs that an atom of its first site has, on average.", "An element's sites are numbered as they come in the structure.", "The values leave out spin–orbit coupling.", "The remaining notes are on the crystal's structure and ground state.", "r²SCAN can give a metal moments that are too large, or that the real one lacks, and can choose the wrong order.", "r²SCAN's large moments on Mn made several metals' volumes over 5% too large in our tests."], "caution": "Some of these results are doubtful; see the notes after them.", "structure": {"cell": {"a": 10.997, "b": 3.146, "c": 8.055, "beta": 121.68}, "sites": [["Hf", "4i", 0.0965, 0, 0.3531], ["Hf", "4i", 0.3538, 0, 0.9555], ["Mn", "4i", 0.3686, 0, 0.3332]], "relaxed_in": "r²SCAN", "starting_structure": "a guess, made by putting other elements into a known structure and scaling its cell"}, "values": {"neel_temperature_K": 531, "mean_field_temperature_K": 734, "curie_weiss_temperature_K": 254, "model_keeps_the_order": true, "magnon_bandwidth_meV": 195, "fastest_magnon_speed_km_per_s": 30, "slowest_magnon_speed_km_per_s": 23, "mean_spins_with_what_they_induce_μB": {"Mn": 3.06}, "chief_couplings": [{"pair": "Mn–Mn", "distance_Å": 2.72, "neighbours": 1, "spins": "parallel", "J_meV": 73.2}, {"pair": "Mn–Mn", "distance_Å": 3.15, "neighbours": 2, "spins": "parallel", "J_meV": 2.3}, {"pair": "Mn–Mn", "distance_Å": 4.16, "neighbours": 2, "spins": "parallel", "J_meV": 15.1}, {"pair": "Mn–Mn", "distance_Å": 4.84, "neighbours": 2, "spins": "opposed", "J_meV": -6.6}, {"pair": "Mn–Mn", "distance_Å": 4.88, "neighbours": 2, "spins": "opposed", "J_meV": -16.8}, {"pair": "Mn–Mn", "distance_Å": 6.29, "neighbours": 2, "spins": "parallel", "J_meV": 7.4}, {"pair": "Mn–Mn", "distance_Å": 7.31, "neighbours": 1, "spins": "parallel", "J_meV": 14.2}]}, "ground_state": {"method": "r²SCAN", "program": "dft", "energy_above_hull_meV_per_atom": 86, "magnetic_order": "antiferromagnetic"}, "notes_on_the_results": {"notes": ["With all its spins parallel, the crystal lies 21 meV per spin above this order in r²SCAN, which is far less than in the model. So its spins don't follow the model, and none of these values can be relied on.", "In this calculation it is a metal. The moments on Hf1 (0.24 μB) and Hf2 (0.19 μB) count as induced, and not as spins. Induced moments are by Hirshfeld's partitioning.", "All of one atom's couplings add up to: Mn +190 meV. In such a sum each counts as positive where it favours this order. The model fades them out between 12 and 24 Å, and each sum is of the faded ones, though the chief couplings are given whole. In the model, parallel spins lie 62 meV per spin above this order, with the structure held.", "In the model this order is stable against every small turn, so no spiral, canting or other order lies lower.", "The magnons are from linear spin-wave theory without anisotropy. The higher magnons would be broadened by the electrons' spin flips.", "The response is on a k-mesh of 384 points, with a smearing of 0.1 eV.", "A metal's distant couplings converge slowly. In our test on 142 metals of up to 16 atoms, by the force theorem, a k-mesh 1.5 times as fine, with the couplings faded out by 36 Å, changed the mean-field temperature by a median 1%. It changed those stiffnesses and magnon speeds that we would give as values by a median 3%, and one in ten by over 14%, and it reversed the order's stability against small turns in 9 of the metals.", "The remaining notes are on the crystal's structure and ground state.", "Another structure of this formula, one from the Materials Project in space group Fd-3m, lies 48 meV per atom below the crystal."]}, "run_times": {"this_property": ["r²SCAN single point (12 atoms, 70 k-points, spin-polarised, light settings): 16 s on 4 vCPUs (Intel Xeon).", "r²SCAN single point with exchange couplings (12 atoms, 384 k-points, spin-polarised): 25 min on 16 vCPUs (Intel Xeon).", "UppASD, classical Heisenberg Monte Carlo temperature scan with the model's ground state and spin waves (4 spins and 1,964 couplings per cell, supercells of some thousands of spins): 9.9 min on 2 vCPUs (AMD EPYC).", "Together these used 6.9 vCPU-hours."]}}